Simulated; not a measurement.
{"formula": "BaTiO3", "space_group": "C2/c", "property": "orbital make-up of the electronic states", "method": {"name": "r²SCAN, with Löwdin's projections of the states", "program": "our DFT code", "known_error": "In our tests on 61 crystals, our DFT code and VASP agreed within 0.05 eV on a centre and 1 point on a share nine times in ten, but another choice of orbitals often changes a share by 10 to 60% of itself, and typically moves a centre by 0.1 eV, or by 0.3 for an early metal's d and 0.7 for a metal's p."}, "notes": ["Our DFT code projects the states on free atoms' orbitals, made orthogonal by Löwdin's method, and our own script averages over energy, so counts and shares are approximate.", "A shell's centre is the mean energy of the middle 80% of its filled states, over all its element's atoms, and its marks are the means around their 10% and 90% points. Its count includes its share of the bonds, so a formally empty shell has one too.", "What a shell has below the lowest energy that is counted, as in the 2s bands of N, O and F, is left out, so its count can be short.", "Energies are from the valence-band top, and states are counted down to −12 eV, or −17 for Ba 5p. A shell may have gaps between its marks, so its centre is a mean and needn't be a level. Weight in a distant band can pull a mark far out, and the centre too.", "The shares of the highest filled and the lowest empty state are means over any states that are degenerate with them. Those within 0.3 eV can differ, since a flatter band nearby can outweigh that state.", "The rest of the states lies in shells that aren't named, such as most elements' outer s, or in no orbital, as between the atoms. Most metals' empty p shells aren't projected on, so their neighbours' counts and shares take in part of that weight.", "The empty d shell of Ba is projected on for the shares, and not for the counts.", "The d shell of Ba is wide enough to take in part of the neighbours' states, so its weight in the filled states can be too high.", "These states are calculated without spin–orbit coupling, which would split Ba 5p.", "The remaining notes are on the crystal's structure and ground state.", "The crystal lies 113 meV per atom above another structure of this formula, a measured one (COD 9016624) in space group R3m.", "In a wide-gap oxide of Ti, V, Nb, Ta, Mo or W, the gap in r²SCAN is typically 0 to 15% below the measured edge of absorption, by our tests."], "structure": {"cell": {"a": 10.982, "b": 10.933, "c": 6.082, "beta": 102.34}, "sites": [["Ba", "4e", 0, 0.098, 0.25], ["Ba", "4e", 0, 0.6803, 0.25], ["Ti", "8f", 0.2102, 0.4129, 0.2633], ["O", "8f", 0.1254, 0.1084, 0.6736], ["O", "8f", 0.1335, 0.2776, 0.1652], ["O", "8f", 0.1588, 0.4768, 0.5207]], "relaxed_in": "r²SCAN", "starting_structure": "a calculated one from the Alexandria database"}, "values": {"filled_shells": {"Ba 5p": {"electrons_per_atom": 6.0, "centre_eV": -10.03, "lower_mark_eV": -10.4, "upper_mark_eV": -8.9}, "Ti 3d": {"electrons_per_atom": 2.1, "centre_eV": -2.08, "lower_mark_eV": -2.9, "upper_mark_eV": -0.9}, "O 2p": {"electrons_per_atom": 5.0, "centre_eV": -1.44, "lower_mark_eV": -2.8, "upper_mark_eV": -0.3}}, "shares_within_0.3_eV_of_the_valence_band_top_percent": {"O 2p": 93, "Ba 5d": 2, "Ti 3d": 2, "the rest": 3}, "shares_within_0.3_eV_of_the_conduction_band_bottom_percent": {"Ti 3d": 78, "O 2p": 12, "Ba 5d": 7, "the rest": 4}, "shares_of_the_highest_filled_state_percent": {"O 2p": 94, "Ba 5d": 1, "Ti 3d": 1, "the rest": 4}, "shares_of_the_lowest_empty_state_percent": {"Ti 3d": 78, "O 2p": 11, "Ba 5d": 6, "the rest": 5}}, "ground_state": {"method": "r²SCAN", "program": "our DFT code", "energy_above_hull_meV_per_atom": 113, "magnetic_order": "none"}, "notes_on_the_results": {"notes": ["The highest energy at which Ba 5p holds most of the states is −9.48 eV, and the next band begins 6.45 eV above that."]}, "run_times": {"this_property": ["Our DFT code, r²SCAN single point with density of states, 2 runs (20 atoms, 80 k-points, 640-point k-mesh for the density of states): 48 to 49 s each on 16 vCPUs (AMD EPYC).", "Of these, the runs added for the analysis of the shells (methods run: r²SCAN) used 13 vCPU-minutes.", "Of these, the runs added for the analysis of the band edges (methods run: r²SCAN) used 13 vCPU-minutes.", "A calculation may also rest on runs that weren't added for it."]}}